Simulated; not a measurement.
{"formula": "ZrSi2", "space_group": "Cmcm", "property": "the elastic constants, and the bulk, shear and Young's moduli", "method": {"name": "small strains, starting from the crystal as relaxed in r²SCAN", "program": "our DFT code", "run_in": "r²SCAN", "as_run": ["Our DFT code strained the relaxed crystal, in r²SCAN."], "in_general": "The cell is strained slightly along each independent direction, its atoms are relaxed, and the elastic constants are read from the stresses, in the ground state's own method and magnetic order. The moduli are Hill's means for a dense polycrystal at 0 K. They say how a perfect crystal gives at first, and nothing of when it yields or breaks. Our DFT code, VASP or ABINIT gives the forces and stresses, and our own scripts fit the constants to them. Outside our DFT code they also relax the atoms, and they correct VASP's stress for its cutoff."}, "notes": ["Our DFT code strained the relaxed crystal, in r²SCAN."], "structure": {"cell": {"a": 3.687, "b": 14.868, "c": 3.666}, "sites": [["Zr", "4c", 0, 0.1059, 0.25], ["Si", "4c", 0, 0.4483, 0.25], ["Si", "4c", 0, 0.7498, 0.25]], "relaxed_in": "r²SCAN", "starting_structure": "a measured one from the Crystallography Open Database"}, "values": {"bulk_modulus_in_GPa": 131, "shear_modulus_in_GPa": 101, "Young's_modulus_in_GPa": 240}, "notes_on_the_results": {"notes": ["Elastic constants in GPa (atoms relaxed under strains of about 2%, x along a and y in the plane of a and b): C₁₁ = 249, C₁₂ = 77.3, C₁₃ = 87.1, C₂₂ = 188, C₂₃ = 67.7, C₃₃ = 297, C₄₄ = 110, C₅₅ = 125, C₆₆ = 114.", "A polycrystal, by Hill's mean: bulk modulus 131 GPa, shear modulus 101 GPa, Young's modulus 240 GPa, Poisson's ratio 0.19."]}, "run_times": {"this_calculation": ["Our DFT code, r²SCAN relaxation in a fixed cell for the elastic constants, 6 runs (6 atoms, 6,156 k-points): from 65 s (4 steps) to 2.9 min (6 steps) on 16 vCPUs, summing to 13 min."]}}